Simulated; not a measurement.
{"formula": "MgFeAlO4", "space_group": "Imma", "property": "altermagnetism and spin splitting", "method": {"name": "r²SCAN+U (U = 2.5 eV on Fe)", "program": "dft", "known_error": "Its classing of a given order agreed with a second analysis for all 137 antiferromagnets in our tests, so it is as sure as the calculated order and structure."}, "notes": ["In the calculated order, spins are opposed in all of the Fe–Fe pairs at 3.50 Å and in none at 3.62 Å. The real crystal's pattern can be another.", "The remaining notes are on the crystal's structure and ground state.", "In our tests on oxides, the gap in r²SCAN with a U missed measured ones by 0.5 eV on average, and was about as often too wide as too narrow.", "r²SCAN+U can choose the wrong magnetic order, or give one to a crystal that really has none."], "structure": {"cell": {"a": 5.781, "b": 5.815, "c": 8.246}, "sites": [["Mg", "4a", 0, 0, 0], ["Fe", "4e", 0, 0.25, 0.618], ["Al", "4c", 0.25, 0.25, 0.25], ["O", "8h", 0, 0.0257, 0.2488], ["O", "8i", 0.2423, 0.25, 0.0203]], "relaxed_in": "r²SCAN+U (U = 2.5 eV on Fe)", "starting_structure": "a calculated one from the Alexandria database"}, "values": {"is_altermagnet": false, "largest_spin_moment_within_a_sphere_μB": 3.81}, "ground_state": {"method": "r²SCAN+U", "program": "dft", "energy_above_hull_meV_per_atom": 31, "magnetic_order": "antiferromagnetic"}, "notes_on_the_results": {"notes": ["It isn't an altermagnet, since a translation takes one spin's atoms to the other's, which makes the two spins' bands the same at every k-point. None of the orders that were searched is one."]}}